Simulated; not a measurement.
{"series": "Responses to fields and strains: AlN with n Be on cation sites and n Sn on cation sites, in a cell of 48 formula units, stress-free", "what_changes": "the number n", "about": "These values are gathered from the members' own records, and the series may have further members that aren't given here. A pair of members is compared in the methods that have both. The methods disagree on it if two put it in opposite orders, each by more than any stated margin, and it's otherwise too close to tell if one is within that margin. Signs are counted likewise. A percentage is null where the mean size is within the margin. Agreement between methods doesn't show that they're right.", "quantities": [{"quantity": "the wurtzite phase's static permittivity along c", "methods_and_checks": ["DFT, for one domain at 0 K, from structures that the learned potential PET-MAD proposed. Each functional has its own relaxations. Against measurements, the static permittivity of stress-free cells in r²SCAN+rVV10 had errors of −35 to +15% (9 values) in AlN and its alloys."], "members": [{"member": "n = 0 (Al48N48)", "r²SCAN+rVV10": 9.15, "r²SCAN": 9.17, "PBEsol": 9.79, "LDA": 9.53, "HSE06": 9.15}, {"member": "n = 2 (Al44Be2Sn2N48)", "r²SCAN+rVV10": 9.52, "r²SCAN": 9.55, "PBEsol": 10.18, "LDA": 9.9, "HSE06": 9.48}, {"member": "n = 4 (Al40Be4Sn4N48)", "r²SCAN+rVV10": 10.32, "r²SCAN": 10.36, "PBEsol": 11.02, "LDA": 10.7, "HSE06": 10.23}, {"member": "n = 6 (Al36Be6Sn6N48)", "r²SCAN+rVV10": 10.69, "r²SCAN": 10.73, "PBEsol": 11.4, "LDA": 11.07, "HSE06": 10.55}, {"member": "n = 8 (Al32Be8Sn8N48)", "r²SCAN+rVV10": 11.05, "r²SCAN": 11.11, "PBEsol": 11.76, "LDA": 11.39, "HSE06": 10.88}, {"member": "n = 12 (Al24Be12Sn12N48)", "r²SCAN+rVV10": 12.22, "r²SCAN": 12.27, "PBEsol": 12.95, "LDA": 12.57, "HSE06": 11.92}], "agreement": {"margin": 0.05, "all methods": {"on_each_member's_sign": {"agree": 6, "disagree": 0}, "on_each_pair's_order": {"agree": 15, "disagree": 0}}, "r²SCAN against r²SCAN+rVV10": {"on_each_member's_sign": {"agree": 6, "disagree": 0}, "on_each_pair's_order": {"agree": 15, "disagree": 0}, "mean_difference": 0.04, "mean_absolute_difference_as_percent_of_the_mean_size": 0.4, "mean_absolute_difference_in_changes_between_members_as_percent_of_their_mean_size": 1.3}, "PBEsol against r²SCAN+rVV10": {"on_each_member's_sign": {"agree": 6, "disagree": 0}, "on_each_pair's_order": {"agree": 15, "disagree": 0}, "mean_difference": 0.692, "mean_absolute_difference_as_percent_of_the_mean_size": 6.6, "mean_absolute_difference_in_changes_between_members_as_percent_of_their_mean_size": 3.0}, "LDA against r²SCAN+rVV10": {"on_each_member's_sign": {"agree": 6, "disagree": 0}, "on_each_pair's_order": {"agree": 15, "disagree": 0}, "mean_difference": 0.368, "mean_absolute_difference_as_percent_of_the_mean_size": 3.5, "mean_absolute_difference_in_changes_between_members_as_percent_of_their_mean_size": 1.4}, "HSE06 against r²SCAN+rVV10": {"on_each_member's_sign": {"agree": 6, "disagree": 0}, "on_each_pair's_order": {"agree": 15, "disagree": 0}, "mean_difference": -0.123, "mean_absolute_difference_as_percent_of_the_mean_size": 1.2, "mean_absolute_difference_in_changes_between_members_as_percent_of_their_mean_size": 9.6}}}, {"quantity": "the wurtzite phase's e33, in C/m²", "methods_and_checks": ["DFT, for one domain at 0 K, from structures that the learned potential PET-MAD proposed. Each functional has its own relaxations. Against measurements, the constants e of stress-free cells in r²SCAN+rVV10 had errors of −13 to +24% (14 values) in AlN and its alloys."], "members": [{"member": "n = 0 (Al48N48)", "r²SCAN+rVV10": 1.51, "r²SCAN": 1.46, "PBEsol": 1.59, "LDA": 1.64, "HSE06": 1.53}, {"member": "n = 2 (Al44Be2Sn2N48)", "r²SCAN+rVV10": 1.5, "r²SCAN": 1.45, "PBEsol": 1.57, "LDA": 1.63, "HSE06": 1.52}, {"member": "n = 4 (Al40Be4Sn4N48)", "r²SCAN+rVV10": 1.6, "r²SCAN": 1.54, "PBEsol": 1.67, "LDA": 1.74, "HSE06": 1.61}, {"member": "n = 6 (Al36Be6Sn6N48)", "r²SCAN+rVV10": 1.55, "r²SCAN": 1.49, "PBEsol": 1.61, "LDA": 1.69, "HSE06": 1.55}, {"member": "n = 8 (Al32Be8Sn8N48)", "r²SCAN+rVV10": 1.42, "r²SCAN": 1.35, "PBEsol": 1.48, "LDA": 1.56, "HSE06": 1.41}, {"member": "n = 12 (Al24Be12Sn12N48)", "r²SCAN+rVV10": 1.62, "r²SCAN": 1.56, "PBEsol": 1.63, "LDA": 1.72, "HSE06": 1.6}], "agreement": {"margin": 0.015, "all methods": {"on_each_member's_sign": {"agree": 6, "disagree": 0}, "on_each_pair's_order": {"agree": 13, "disagree": 1, "too_close_to_tell": 1}}, "r²SCAN against r²SCAN+rVV10": {"on_each_member's_sign": {"agree": 6, "disagree": 0}, "on_each_pair's_order": {"agree": 14, "disagree": 0, "too_close_to_tell": 1}, "mean_difference": -0.0583, "mean_absolute_difference_as_percent_of_the_mean_size": 3.8, "mean_absolute_difference_in_changes_between_members_as_percent_of_their_mean_size": 9.7}, "PBEsol against r²SCAN+rVV10": {"on_each_member's_sign": {"agree": 6, "disagree": 0}, "on_each_pair's_order": {"agree": 13, "disagree": 1, "too_close_to_tell": 1}, "mean_difference": 0.0583, "mean_absolute_difference_as_percent_of_the_mean_size": 3.8, "mean_absolute_difference_in_changes_between_members_as_percent_of_their_mean_size": 29.1}, "LDA against r²SCAN+rVV10": {"on_each_member's_sign": {"agree": 6, "disagree": 0}, "on_each_pair's_order": {"agree": 13, "disagree": 1, "too_close_to_tell": 1}, "mean_difference": 0.13, "mean_absolute_difference_as_percent_of_the_mean_size": 8.5, "mean_absolute_difference_in_changes_between_members_as_percent_of_their_mean_size": 17.9}, "HSE06 against r²SCAN+rVV10": {"on_each_member's_sign": {"agree": 6, "disagree": 0}, "on_each_pair's_order": {"agree": 13, "disagree": 0, "too_close_to_tell": 2}, "mean_difference": 0.00333, "mean_absolute_difference_as_percent_of_the_mean_size": 0.9, "mean_absolute_difference_in_changes_between_members_as_percent_of_their_mean_size": 22.4}}}, {"quantity": "the wurtzite phase's d33 with its plane clamped, in pm/V", "methods_and_checks": ["DFT, for one domain at 0 K, from structures that the learned potential PET-MAD proposed. Each functional has its own relaxations. Against measurements, the constants d of stress-free cells in r²SCAN+rVV10 had errors of −22 to +28% (9 values) in AlN and its alloys."], "members": [{"member": "n = 0 (Al48N48)", "r²SCAN+rVV10": 3.92, "r²SCAN": 3.81, "PBEsol": 4.48, "LDA": 4.43, "HSE06": 4.02}, {"member": "n = 2 (Al44Be2Sn2N48)", "r²SCAN+rVV10": 3.98, "r²SCAN": 3.86, "PBEsol": 4.53, "LDA": 4.5, "HSE06": 4.07}, {"member": "n = 4 (Al40Be4Sn4N48)", "r²SCAN+rVV10": 4.52, "r²SCAN": 4.37, "PBEsol": 5.08, "LDA": 5.07, "HSE06": 4.56}, {"member": "n = 6 (Al36Be6Sn6N48)", "r²SCAN+rVV10": 4.5, "r²SCAN": 4.34, "PBEsol": 5.01, "LDA": 5.0, "HSE06": 4.52}, {"member": "n = 8 (Al32Be8Sn8N48)", "r²SCAN+rVV10": 4.12, "r²SCAN": 3.95, "PBEsol": 4.57, "LDA": 4.59, "HSE06": 4.1}, {"member": "n = 12 (Al24Be12Sn12N48)", "r²SCAN+rVV10": 5.06, "r²SCAN": 4.9, "PBEsol": 5.33, "LDA": 5.37, "HSE06": 4.99}], "agreement": {"margin": 0.05, "all methods": {"on_each_member's_sign": {"agree": 6, "disagree": 0}, "on_each_pair's_order": {"agree": 12, "disagree": 0, "too_close_to_tell": 3}}, "r²SCAN against r²SCAN+rVV10": {"on_each_member's_sign": {"agree": 6, "disagree": 0}, "on_each_pair's_order": {"agree": 13, "disagree": 0, "too_close_to_tell": 2}, "mean_difference": -0.145, "mean_absolute_difference_as_percent_of_the_mean_size": 3.3, "mean_absolute_difference_in_changes_between_members_as_percent_of_their_mean_size": 5.6}, "PBEsol against r²SCAN+rVV10": {"on_each_member's_sign": {"agree": 6, "disagree": 0}, "on_each_pair's_order": {"agree": 12, "disagree": 0, "too_close_to_tell": 3}, "mean_difference": 0.483, "mean_absolute_difference_as_percent_of_the_mean_size": 11.1, "mean_absolute_difference_in_changes_between_members_as_percent_of_their_mean_size": 23.6}, "LDA against r²SCAN+rVV10": {"on_each_member's_sign": {"agree": 6, "disagree": 0}, "on_each_pair's_order": {"agree": 14, "disagree": 0, "too_close_to_tell": 1}, "mean_difference": 0.477, "mean_absolute_difference_as_percent_of_the_mean_size": 11.0, "mean_absolute_difference_in_changes_between_members_as_percent_of_their_mean_size": 17.7}, "HSE06 against r²SCAN+rVV10": {"on_each_member's_sign": {"agree": 6, "disagree": 0}, "on_each_pair's_order": {"agree": 12, "disagree": 0, "too_close_to_tell": 3}, "mean_difference": 0.0267, "mean_absolute_difference_as_percent_of_the_mean_size": 1.3, "mean_absolute_difference_in_changes_between_members_as_percent_of_their_mean_size": 15.6}}}, {"quantity": "the wurtzite phase's thickness coupling kt², in %", "methods_and_checks": ["DFT, for one domain at 0 K, from structures that the learned potential PET-MAD proposed. Each functional has its own relaxations. Against measurements, the coupling of stress-free cells in r²SCAN+rVV10 had errors of −4 to +94% (7 values) in AlN and its alloys."], "members": [{"member": "n = 0 (Al48N48)", "r²SCAN+rVV10": 6.8, "r²SCAN": 6.4, "PBEsol": 7.6, "LDA": 7.9, "HSE06": 7.1}, {"member": "n = 2 (Al44Be2Sn2N48)", "r²SCAN+rVV10": 6.6, "r²SCAN": 6.2, "PBEsol": 7.3, "LDA": 7.7, "HSE06": 6.8}, {"member": "n = 4 (Al40Be4Sn4N48)", "r²SCAN+rVV10": 7.3, "r²SCAN": 6.8, "PBEsol": 8.0, "LDA": 8.5, "HSE06": 7.5}, {"member": "n = 6 (Al36Be6Sn6N48)", "r²SCAN+rVV10": 6.9, "r²SCAN": 6.4, "PBEsol": 7.4, "LDA": 8.0, "HSE06": 7.0}, {"member": "n = 8 (Al32Be8Sn8N48)", "r²SCAN+rVV10": 5.6, "r²SCAN": 5.1, "PBEsol": 6.1, "LDA": 6.6, "HSE06": 5.7}, {"member": "n = 12 (Al24Be12Sn12N48)", "r²SCAN+rVV10": 7.0, "r²SCAN": 6.6, "PBEsol": 7.0, "LDA": 7.7, "HSE06": 7.0}], "agreement": {"margin": 0.15, "all methods": {"on_each_member's_sign": {"agree": 6, "disagree": 0}, "on_each_pair's_order": {"agree": 10, "disagree": 3, "too_close_to_tell": 2}}, "r²SCAN against r²SCAN+rVV10": {"on_each_member's_sign": {"agree": 6, "disagree": 0}, "on_each_pair's_order": {"agree": 13, "disagree": 0, "too_close_to_tell": 2}, "mean_difference": -0.45, "mean_absolute_difference_as_percent_of_the_mean_size": 6.7, "mean_absolute_difference_in_changes_between_members_as_percent_of_their_mean_size": 9.2}, "PBEsol against r²SCAN+rVV10": {"on_each_member's_sign": {"agree": 6, "disagree": 0}, "on_each_pair's_order": {"agree": 10, "disagree": 2, "too_close_to_tell": 3}, "mean_difference": 0.533, "mean_absolute_difference_as_percent_of_the_mean_size": 8.0, "mean_absolute_difference_in_changes_between_members_as_percent_of_their_mean_size": 49.0}, "LDA against r²SCAN+rVV10": {"on_each_member's_sign": {"agree": 6, "disagree": 0}, "on_each_pair's_order": {"agree": 11, "disagree": 1, "too_close_to_tell": 3}, "mean_difference": 1.03, "mean_absolute_difference_as_percent_of_the_mean_size": 15.4, "mean_absolute_difference_in_changes_between_members_as_percent_of_their_mean_size": 28.6}, "HSE06 against r²SCAN+rVV10": {"on_each_member's_sign": {"agree": 6, "disagree": 0}, "on_each_pair's_order": {"agree": 12, "disagree": 0, "too_close_to_tell": 3}, "mean_difference": 0.15, "mean_absolute_difference_as_percent_of_the_mean_size": 2.2, "mean_absolute_difference_in_changes_between_members_as_percent_of_their_mean_size": 19.4}}}, {"quantity": "the wurtzite phase's C33, in GPa", "methods_and_checks": ["DFT, for one domain at 0 K, from structures that the learned potential PET-MAD proposed. Each functional has its own relaxations. Against measurements, the stiffness of stress-free cells in r²SCAN+rVV10 had errors of −16 to +14% (19 values) in AlN and its alloys."], "members": [{"member": "n = 0 (Al48N48)", "r²SCAN+rVV10": 384.0, "r²SCAN": 384.0, "PBEsol": 354.0, "LDA": 371.0, "HSE06": 381.0}, {"member": "n = 2 (Al44Be2Sn2N48)", "r²SCAN+rVV10": 376.0, "r²SCAN": 375.0, "PBEsol": 347.0, "LDA": 363.0, "HSE06": 373.0}, {"member": "n = 4 (Al40Be4Sn4N48)", "r²SCAN+rVV10": 354.0, "r²SCAN": 353.0, "PBEsol": 328.0, "LDA": 344.0, "HSE06": 352.0}, {"member": "n = 6 (Al36Be6Sn6N48)", "r²SCAN+rVV10": 344.0, "r²SCAN": 342.0, "PBEsol": 322.0, "LDA": 338.0, "HSE06": 343.0}, {"member": "n = 8 (Al32Be8Sn8N48)", "r²SCAN+rVV10": 344.0, "r²SCAN": 341.0, "PBEsol": 324.0, "LDA": 340.0, "HSE06": 343.0}, {"member": "n = 12 (Al24Be12Sn12N48)", "r²SCAN+rVV10": 320.0, "r²SCAN": 317.0, "PBEsol": 305.0, "LDA": 321.0, "HSE06": 321.0}], "agreement": {"margin": 1.5, "all methods": {"on_each_member's_sign": {"agree": 6, "disagree": 0}, "on_each_pair's_order": {"agree": 14, "disagree": 0, "too_close_to_tell": 1}}, "r²SCAN against r²SCAN+rVV10": {"on_each_member's_sign": {"agree": 6, "disagree": 0}, "on_each_pair's_order": {"agree": 14, "disagree": 0, "too_close_to_tell": 1}, "mean_difference": -1.67, "mean_absolute_difference_as_percent_of_the_mean_size": 0.5, "mean_absolute_difference_in_changes_between_members_as_percent_of_their_mean_size": 5.2}, "PBEsol against r²SCAN+rVV10": {"on_each_member's_sign": {"agree": 6, "disagree": 0}, "on_each_pair's_order": {"agree": 14, "disagree": 0, "too_close_to_tell": 1}, "mean_difference": -23.7, "mean_absolute_difference_as_percent_of_the_mean_size": 6.7, "mean_absolute_difference_in_changes_between_members_as_percent_of_their_mean_size": 24.9}, "LDA against r²SCAN+rVV10": {"on_each_member's_sign": {"agree": 6, "disagree": 0}, "on_each_pair's_order": {"agree": 14, "disagree": 0, "too_close_to_tell": 1}, "mean_difference": -7.5, "mean_absolute_difference_as_percent_of_the_mean_size": 2.2, "mean_absolute_difference_in_changes_between_members_as_percent_of_their_mean_size": 23.7}, "HSE06 against r²SCAN+rVV10": {"on_each_member's_sign": {"agree": 6, "disagree": 0}, "on_each_pair's_order": {"agree": 14, "disagree": 0, "too_close_to_tell": 1}, "mean_difference": -1.5, "mean_absolute_difference_as_percent_of_the_mean_size": 0.5, "mean_absolute_difference_in_changes_between_members_as_percent_of_their_mean_size": 6.3}}}]}